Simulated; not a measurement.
{"formula": "VSb2", "space_group": "C2/m", "property": "electric field gradients and quadrupole couplings", "method": {"name": "r²SCAN", "program": "dft", "known_error": "In our tests on 74 crystals, none a known magnet or with a U, 83 quadrupole couplings lay typically 10% from the measured ones, but small ones can be far off, and in four salts with nearly degenerate d orbitals Fe's Mössbauer splittings were mostly 1.6 to 3 times too large."}, "notes": ["The gradients are for atoms at rest. Vzz is the tensor's principal value of largest size. A coupling is the size of eQVzz/h, for the isotope's tabulated quadrupole moment Q (Stone, IAEA, INDC(NDS)-0833, 2021). A site's number counts its element's sites in the structure's order.", "Spin–orbit coupling is left out, which can move the gradients at and beside Sb. In our tests it moved some heavy elements' by next to nothing, and Bi's in Bi₂Se₃ by over half.", "The gradients are those of the magnetic state, whose order, uneven filling of the orbitals or slight distortion can give a site a gradient or an asymmetry that the structure's symmetry forbids. Where it makes a site's atoms differ, the largest is given. An NQR line leaves out the hyperfine field of that order, which would split it."], "caution": "Some of these results are doubtful; see the notes after them.", "structure": {"cell": {"a": 10.068, "b": 3.597, "c": 8.104, "beta": 120.79}, "sites": [["V", "4i", 0.1507, 0, 0.1903], ["Sb", "4i", 0.1534, 0, 0.5423], ["Sb", "4i", 0.4054, 0, 0.1077]], "relaxed_in": "r²SCAN", "starting_structure": "a calculated one from the Open Quantum Materials Database"}, "values": {"sites": {"V": {"Vzz_1e21_V_per_m2": -3.13, "asymmetry": 0.4, "isotope": "51V", "quadrupole_coupling_size_MHz": 3.94, "highest_NQR_line_MHz": 0.83}, "Sb1": {"Vzz_1e21_V_per_m2": -18.8, "asymmetry": 0.89, "Vzz_axis": "at 45° to its shortest bond (to V)", "isotope": "121Sb", "quadrupole_coupling_size_MHz": 247, "highest_NQR_line_MHz": 66.6}, "Sb2": {"Vzz_1e21_V_per_m2": -7.82, "asymmetry": 0.42, "Vzz_axis": "along c", "isotope": "121Sb", "quadrupole_coupling_size_MHz": 103, "highest_NQR_line_MHz": 29.8}}}, "ground_state": {"method": "r²SCAN", "program": "dft", "energy_above_hull_meV_per_atom": 88, "magnetic_order": "antiferromagnetic"}, "notes_on_the_results": {"notes": ["By Löwdin's projections, Sb1's p orbital along the axis of Vzz holds 1.26 electrons, and the two across it 1.05 each on average; Sb2's p orbital along the axis of Vzz holds 1.21 electrons, and the two across it 1.13 each on average. These counts move charge from anions to cations, so they compare only between sites with like neighbours, and to about 0.03 electron. In our tests such counts followed large changes of a gradient, but not always those of about 10%.", "At V, a coarser mesh of k-points may change the gradient by up to a quarter, or by 0.04 × 10²¹ V/m² where it is small.", "Where the asymmetry is near 1, Vzz's sign and axis say little.", "The remaining notes are on the crystal's structure and ground state.", "Another structure of this formula, one built by analogy with a form of CrSb₂, in space group Pnnm, lies 33 meV per atom below the crystal.", "Only some starts reach its moments, and DFT often gives such a metal moments that the real one lacks, so this one's may not be real."]}, "run_times": {"this_property": ["r²SCAN single point with electric field gradients, 2 runs (12 atoms, spin-polarised): 2.1 min (336 k-points) and 2.6 min (756 k-points) on 16 vCPUs (Intel Xeon).", "r²SCAN single point (12 atoms, 400 k-points, spin-polarised): 2.0 min on 16 vCPUs (Intel Xeon).", "Together these used 1.8 vCPU-hours."]}}